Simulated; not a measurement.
{"formula": "Sc4Zn3Ga", "space_group": "R-3m", "property": "relaxed structure and formation energy", "method": {"name": "r²SCAN", "program": "dft", "known_error": "On alloys and other crystals with few anions or none in our tests, it missed measured formation enthalpies by 0.05 eV per atom and volumes by 1.5% on average. Its competing phases and elements may have used one too. Put on one zero, their energies agreed within 0.13 meV per atom in nine of ten, but about one magnetic run in fifty ended in another state."}, "notes": ["A learned potential took the relaxation's first steps, and DFT finished it. No distortion of lower symmetry was looked for, except any that an order of spins or orbitals brings, so the crystal may be unstable against one.", "The hull is built from a list of measured and predicted phases of these elements, in the same method. Most of those were relaxed by a learned potential and then loosely by DFT, which in a few left the potential's cell as it was.", "In our tests the cohesive energies of 22 transition metals missed by 0.4 eV per atom on average, and a compound carries its elements' errors in proportion.", "The states at the Fermi level are averaged over about 0.1 eV.", "A label such as Sc1 counts that element's sites, in the structure's order.", "The formation energy is relative to hcp Sc (ferromagnetic in r²SCAN, unlike the real metal; the moments lower that metal by about 40 meV per Sc atom), hcp Zn and α-Ga.", "Our list of phases has no other structure of this formula, so none was compared."], "values": {"formation_energy_eV_per_atom": -0.484, "energy_above_hull_meV_per_atom": 0, "cohesive_energy_eV_per_atom": 3.4, "band_gap_eV": 0.0, "states_at_fermi_level_per_eV_per_atom": 0.75, "unenhanced_sommerfeld_coefficient_mJ_per_K2_per_mol_of_atoms": 1.76, "density_g_per_cm3": 5.0, "volume_Å3_per_atom": 18.49, "magnetic_order": "none", "dimensions_of_bonding": 3, "is_polar": false, "nearest_neighbours_Å": {"Sc–Zn": 2.84, "Sc–Ga": 2.89}, "neighbours": {"Sc1": "5 Zn (1 at 2.88, 3 at 2.90 and 1 at 2.94 Å), 3 Ga at 2.89 Å and 6 Sc (3 at 3.33 and 3 at 3.34 Å)", "Sc2": "7 Zn (1 at 2.84, 3 at 2.87 and 3 at 2.88 Å), 1 Ga at 2.89 Å and 6 Sc at 3.33 Å", "Zn1": "8 Sc at 2.88 Å and 6 Zn at 3.30 Å", "Zn2": "8 Sc at 2.84 to 2.94 Å and 3 Zn at 3.30 Å", "Ga": "8 Sc at 2.89 Å [cube]"}, "shortest_distances_of_other_pairs_Å": {"Zn–Ga": 3.36}, "lowest_mixture_of_other_formulas": [{"formula": "Sc3Zn2Ga", "space_group": "P-3m1", "share_of_atoms": 0.5, "formation_energy_eV_per_atom": -0.509, "structure_is_from": "Alexandria"}, {"formula": "Sc6Zn5Ga", "space_group": "Cmmm", "share_of_atoms": 0.5, "formation_energy_eV_per_atom": -0.459, "structure_is_by_analogy": true}], "energy_above_that_mixture_meV_per_atom": 0}, "structure": {"cell": {"a": 4.71, "c": 23.101}, "sites": [["Sc", "6c", 0, 0, 0.1248], ["Sc", "6c", 0, 0, 0.3749], ["Zn", "3a", 0, 0, 0], ["Zn", "6c", 0, 0, 0.2521], ["Ga", "3b", 0, 0, 0.5]], "relaxed_in": "r²SCAN", "before_relaxation": {"source": "a calculated one from the Alexandria database", "space_group": "R-3m", "cell": {"a": 4.736, "c": 23.24}, "sites": [["Sc", "6c", 0, 0, 0.1249], ["Sc", "6c", 0, 0, 0.375], ["Zn", "3a", 0, 0, 0], ["Zn", "6c", 0, 0, 0.252], ["Ga", "3b", 0, 0, 0.5]]}}, "notes_on_the_results": {"notes": ["The relaxed crystal is itself among the listed phases, one from Alexandria.", "No lower state came from starting with parallel or opposed spins."]}, "run_times": {"relaxation_and_ground_state": ["The learned potential PET-MAD, first guess at the structure, which DFT may not use (8 atoms): 13 s on 4 vCPUs (Intel Xeon).", "r²SCAN single point, 12 runs (8 atoms): from 8 s (338 k-points, light settings) to 25 s (338 k-points, spin-polarised, light settings) on 4 vCPUs (AMD EPYC), summing to 3.2 min.", "r²SCAN single point, 4 runs (16 atoms, 169 k-points, spin-polarised, light settings): 8 to 10 s each on 16 vCPUs (AMD EPYC), summing to 36 s.", "r²SCAN relaxation (8 atoms, 256 k-points, 5 steps): 14 s on 4 vCPUs (AMD EPYC).", "r²SCAN single point with band energies (8 atoms, 338 k-points, bands at 154 k-points): 8 s on 16 vCPUs (AMD EPYC).", "Together these used 26 vCPU-minutes."]}}